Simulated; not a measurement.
{"formula": "Ba5GaI5", "space_group": "C2/m", "property": "orbital make-up of the electronic states", "method": {"name": "r²SCAN+rVV10, with Löwdin's projections of the states", "program": "our DFT code", "known_error": "In our tests on 61 crystals, our DFT code and VASP agreed within 0.05 eV on a centre and 1 point on a share nine times in ten, but another choice of orbitals often changes a share by 10 to 60% of itself, and typically moves a centre by 0.1 eV, or by 0.3 for an early metal's d and 0.7 for a metal's p."}, "notes": ["Our DFT code projects the states on free atoms' orbitals, made orthogonal by Löwdin's method, and our own script averages over energy, so counts and shares are approximate.", "A shell's centre is the mean energy of the middle 80% of its filled states, over all its element's atoms, and its marks are the means around their 10% and 90% points. Its count includes its share of the bonds, so a formally empty shell has one too.", "Energies are from the Fermi level, and states are counted down to −17 eV. A shell may have gaps between its marks, so its centre is a mean and needn't be a level. Weight in a distant band can pull a mark far out, and the centre too.", "Densities of states are of both spins, and are converged to about 5%, except beside narrow peaks and in dips. Those at the Fermi level are averaged over about 0.1 eV, so beside a steep edge they take in its tail.", "The rest of the states lies in shells that aren't named, such as most elements' outer s, or in no orbital, as between the atoms. Most metals' empty p shells aren't projected on, so their neighbours' counts and shares take in part of that weight.", "The empty d shell of Ba is projected on for the shares, and not for the counts.", "The d shell of Ba is wide enough to take in part of the neighbours' states, so its weight at the Fermi level can be too high.", "These states are calculated without spin–orbit coupling, which would split Ba 5p and I 5p."], "structure": {"cell": {"a": 15.846, "b": 6.944, "c": 9.948, "beta": 109.11}, "sites": [["Ba", "2a", 0, 0, 0], ["Ba", "4i", 0.3481, 0, 0.6889], ["Ba", "4i", 0.3482, 0, 0.1545], ["Ga", "2b", 0, 0.5, 0], ["I", "2d", 0, 0.5, 0.5], ["I", "4i", 0.1664, 0, 0.8238], ["I", "4i", 0.1834, 0, 0.338]], "relaxed_in": "r²SCAN+rVV10", "starting_structure": "a calculated one from the Alexandria database"}, "values": {"filled_shells": {"Ba 5p": {"electrons_per_atom": 6.0, "centre_eV": -14.75, "lower_mark_eV": -15.4, "upper_mark_eV": -14.2}, "Ga 4s": {"electrons_per_atom": 1.6, "centre_eV": -4.92, "lower_mark_eV": -5.5, "upper_mark_eV": -4.5}, "Ga 4p": {"electrons_per_atom": 3.9, "centre_eV": -0.33, "lower_mark_eV": -2.2, "upper_mark_eV": -0.1}, "I 5p": {"electrons_per_atom": 5.7, "centre_eV": -4.9, "lower_mark_eV": -5.4, "upper_mark_eV": -4.4}}, "states_at_the_fermi_level_per_eV_per_atom": 0.21, "mean_states_per_eV_per_atom_in_ranges_from_the_fermi_level": {"−1.5 to 0 eV": 0.36, "−0.3 to 0 eV": 0.85, "0 to 0.3 eV": 0.19, "0 to 1.5 eV": 0.54}, "shares_at_the_fermi_level_percent": {"Ba 5d": 53, "Ga 4p": 35, "I 5p": 3, "the rest": 9}, "states_at_the_fermi_level_per_eV_per_atom_of_its_element": {"Ba 5d": 0.25, "Ga 4s": 0.002, "Ga 4p": 0.83, "I 5p": 0.013}}, "ground_state": {"method": "r²SCAN+rVV10", "program": "our DFT code", "energy_above_hull_meV_per_atom": 29, "magnetic_order": "none"}, "notes_on_the_results": {"notes": ["Within 1.5 eV of the Fermi level the density of states, per eV and atom and averaged over about 0.1 eV, is highest (1.49) at −0.30 eV. It stays above half of that from −0.42 to −0.12 eV. Unaveraged, it is under 0.002, as in a gap or a very light band, from about −4.12 to −0.77 eV."]}, "run_times": {"this_property": ["Our DFT code, r²SCAN+rVV10 single point with density of states, 2 runs (11 atoms, 144 k-points, 847-point k-mesh for the density of states): 58 to 76 s each on 16 vCPUs (AMD EPYC).", "Of these, the runs added for the analysis of the shells (methods run: r²SCAN+rVV10) used 20 vCPU-minutes.", "Of these, the runs added for the analysis of the Fermi level (methods run: r²SCAN+rVV10) used 15 vCPU-minutes.", "A calculation may also rest on runs that weren't added for it."]}}